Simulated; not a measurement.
{"formula": "GdV0.125Ga0.875O3", "space_group": "Pnma", "property": "random alloy", "of": {"alloy": "GdV1-xGaxO3", "x": 0.875}, "method": {"name": "r²SCAN+U (U = 1 eV on V) on a special quasirandom cell of 80 atoms, at 0 K and without the entropy of mixing; the gap is HSE06's without spin–orbit coupling, from that cell's highest filled level to its lowest empty one", "program": "The DFT code, and icet 4.0 for the arrangement", "known_error": "In our tests on seven magnetic oxides of Ti or V, HSE06's gap was 0.9 to 2.2 eV wider than the measured one."}, "notes": ["The gap is that of one small arrangement, whose outermost levels may lie on a few atoms, so it can differ in a larger cell.", "In our tests two codes' mixing energies differed by up to 1.3 meV per atom, which here would be 0.06 eV in the interaction parameter.", "r²SCAN+U can choose the wrong magnetic order for an end member, or give one to a crystal that really has none.", "The cell holds only 2 V atoms, so it is a rough stand-in for a random alloy.", "The distances are means over each shared site's 6 nearest atoms."], "structure": {"cell": {"a": 5.562, "b": 7.608, "c": 5.324}, "sites": [["Gd", "4c", 0.0615, 0.25, 0.4842], [{"V": 0.125, "Ga": 0.875}, "4a", 0, 0, 0], ["O", "4c", 0.4708, 0.25, 0.5972], ["O", "8d", 0.1994, 0.5506, 0.7003]], "relaxed_in": "r²SCAN+U", "starting_structure": "one between the relaxed GdVO3 and GdGaO3, both begun in the structure of GdVO3, which is a calculated one from the Materials Project"}, "values": {"band_gap_eV": 3.08, "mixing_energy_meV_per_atom": 1.2, "interaction_parameter_eV_per_shared_site": 0.053, "formation_energy_eV_per_atom": -3.052, "net_spin_moment_μB_per_atom": 1.35, "mean_sizes_of_spin_moments_in_atomic_spheres_μB": {"Gd": 6.86, "V": 1.49}, "density_g_per_cm3": 8.04, "volume_Å3_per_atom": 11.26, "volume_above_vegards_law_percent": 0.0, "mean_nearest_neighbour_distances_Å": {"V–O": 2.01, "Ga–O": 1.99}}, "ground_state": {"method": "r²SCAN+U", "program": "dft", "energy_above_hull_meV_per_atom": 23}, "notes_on_the_results": {"notes": ["Among measured and predicted phases the hull is of Gd3Ga5O12 (Ia-3d), Gd3GaO6 (Cmc2_1) and GdVO3 (Pnma), and lies 22 meV per atom below the end members in this structure, from which the mixing energy is taken.", "The cell's spins were started in the ferrimagnetic order that was found for GdVO3, with its ions' orbitals filled as in the end members. Another cell, which was started in GdGaO3's order, gave a mixing energy of 1.2 meV per atom, at x = 0.875. No other start was tried, so a lower state may exist, and a real alloy's spins may be disordered. The mixing energy is taken from each end member's own lowest state, which for GdGaO3 is antiferromagnetic.", "Of its spins, 2 of the 2 on V ended against the net moment, and none had turned over.", "The structure is the supercell's average, in GdVO3's symmetry, and the atoms lie up to 0.05 Å from its sites. A learned potential took the relaxation's first steps, and DFT finished it.", "The formation energy is relative to ferromagnetic hcp Gd, α-Ga, V's fitted energy and O₂'s fitted energy."]}, "run_times": {"this_property": ["r²SCAN+U single point, 12 runs (20 atoms, spin-polarised): from 8 s (24 k-points, light settings) to 2.1 min (180 k-points) on 4 vCPUs, summing to 13 min.", "r²SCAN+U single point, 33 runs (spin-polarised, light settings): from 15 s to 1.8 min (both of those: 20 atoms, 90 k-points) on 16 vCPUs, summing to 22 min.", "r²SCAN+U search for the lowest filling of the orbitals, 2 runs (20 atoms, 18 k-points, spin-polarised, light settings): 48 s to 13 min each on 4 vCPUs (Intel Xeon).", "r²SCAN+U relaxation, 2 runs (20 atoms, spin-polarised): 80 s (36 k-points, 9 steps) and 5.1 min (180 k-points, 5 steps) on 4 vCPUs (Intel Xeon).", "r²SCAN+U relaxation (20 atoms, 90 k-points, spin-polarised, 4 steps): 23 s on 16 vCPUs (AMD EPYC).", "r²SCAN+U single point with band energies (20 atoms, 180 k-points, bands at 117 k-points, spin-polarised): 4 s on one H100 GPU.", "r²SCAN+U single point with band energies (20 atoms, 180 k-points, bands at 42 k-points, spin-polarised): 88 s on 4 vCPUs (Intel Xeon Platinum 8488C).", "The learned potential PET-OMat, first guess at the structure, which DFT may not use (20 atoms): 9 s on 4 vCPUs (AMD EPYC).", "r²SCAN single point, 12 runs (20 atoms, spin-polarised): from 22 s (36 k-points, light settings) to 30 s (54 k-points) on 4 vCPUs (Intel Xeon), summing to 5.1 min.", "r²SCAN single point, 12 runs (spin-polarised): from 6 s (40 atoms, 24 k-points, light settings) to 29 s (20 atoms, 200 k-points) on 16 vCPUs, summing to 2.4 min.", "r²SCAN relaxation, 3 runs (20 atoms, 36 k-points, spin-polarised): from 12 s (2 steps) to 22 s (6 steps) on 16 vCPUs (Intel Xeon), summing to 55 s.", "r²SCAN single point with band energies, 2 runs (20 atoms, 200 k-points, spin-polarised): 19 s (bands at 15 k-points) and 57 s (bands at 73 k-points) on 16 vCPUs.", "The learned potential PET-OMat, relaxations of the shaken end members, with the choice of their supercell (80 atoms): 25 s on 4 vCPUs (AMD EPYC).", "icet and the learned potential PET-OMat, search for a special quasirandom structure, and its relaxation to start DFT from (80 atoms): 34 s on 4 vCPUs (AMD EPYC).", "r²SCAN+U relaxation, 2 runs (80 atoms, 3×3×3 k-mesh, spin-polarised, 5 steps): 11 to 20 min each on 16 vCPUs (Intel Xeon).", "r²SCAN+U single point, 2 runs (80 atoms, 48 k-points, spin-polarised): 5.3 to 14 min each on 16 vCPUs.", "r²SCAN+U single point with band energies, 2 runs (80 atoms, 48 k-points, spin-polarised): 7.8 min (bands at 16 k-points) and 13 min (bands at 37 k-points) on 16 vCPUs.", "HSE06 single point with band energies (80 atoms, 8 k-points, bands at 1 k-point, spin-polarised): 11 min on 32 vCPUs (AMD EPYC).", "Together these used 35 vCPU-hours and 4 s of an H100.", "Its runs, timed or not, include those on its pure end members."]}}